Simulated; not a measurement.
{"formula": "Zn2TiO4", "space_group": "C2", "property": "effective masses", "method": {"name": "r²SCAN without spin–orbit coupling or phonons, as the bare bands' conductivity masses, averaged over each edge's carriers at 300 K", "program": "The DFT code and BoltzTraP2 26.3.1", "known_error": "We have no test on bands as narrow as its holes', whose masses depend strongly on the functional, and whose real carriers often hop as small polarons, while in our tests the electrons' masses of 12 semiconductors were 8% off HSE06's."}, "notes": ["A carrier's mass is the harmonic mean over directions.", "The distance to the next band is the least at one k-point, among the states within 0.1 eV of the edge.", "A density-of-states mass gives the effective density of states at 300 K, and can lie under the conductivity mass where a band isn't parabolic.", "Coordinates of k are in the reciprocal axes of the conventional cell.", "The remaining notes are on the crystal's structure and ground state.", "The gap in r²SCAN is typically 20 to 30% too narrow, by our tests."], "structure": {"cell": {"a": 16.764, "b": 11.994, "c": 6.003, "beta": 90.19}, "sites": [["Zn", "2a", 0, -0.0003, 0], ["Zn", "2b", 0, 0.5, 0.5], ["Zn", "4c", 0.0623, 0.7509, 0.7457], ["Zn", "4c", 0.0632, 0.2517, 0.7439], ["Zn", "4c", 0.1249, 0.8784, 0.2495], ["Zn", "4c", 0.1252, 0.3782, 0.2589], ["Zn", "4c", 0.1862, 0.0052, 0.7608], ["Zn", "4c", 0.188, 0.5044, 0.7558], ["Zn", "4c", 0.249, 0.2563, 0.5037], ["Ti", "2a", 0, 0.4963, 0], ["Ti", "2b", 0, 0.997, 0.5], ["Ti", "4c", 0.1244, 0.1293, 0.2484], ["Ti", "4c", 0.1256, 0.627, 0.2628], ["Ti", "4c", 0.2479, 0.7591, 0.9955], ["O", "4c", 0.0001, 0.3901, 0.7641], ["O", "4c", 0.0007, 0.8903, 0.7329], ["O", "4c", 0.0082, 0.1207, 0.2639], ["O", "4c", 0.0086, 0.6203, 0.235], ["O", "4c", 0.1165, 0.5096, 0.0162], ["O", "4c", 0.118, 0.0125, 0.4898], ["O", "4c", 0.1218, 0.0086, 0.0316], ["O", "4c", 0.1253, 0.5113, 0.4774], ["O", "4c", 0.1263, 0.7468, 0.47], ["O", "4c", 0.1273, 0.2474, 0.4739], ["O", "4c", 0.1321, 0.2433, 0.0145], ["O", "4c", 0.1329, 0.7451, 0.0096], ["O", "4c", 0.2418, 0.1363, 0.2401], ["O", "4c", 0.2412, 0.6349, 0.2302], ["O", "4c", 0.2496, 0.3651, 0.768], ["O", "4c", 0.2498, 0.8666, 0.7644]], "relaxed_in": "r²SCAN", "starting_structure": "a calculated one from the Materials Project"}, "values": {"electron_mass_mₑ": 1.9, "electron_masses_by_direction_mₑ": {"at 18° from [101]": 1.4, "at 32° from [10−1]": 2.2, "along b": 2.4}, "electron_density_of_states_mass_mₑ": 1.8, "effective_density_of_conduction_states_at_300_K_per_cm3": 5.9e+19, "conduction_bottom_at": "Γ", "distance_to_the_next_conduction_band_eV": 0.19, "hole_mass_mₑ": 5.2, "hole_masses_by_direction_mₑ": {"at 19° from the normal to the ab plane": 3.2, "at 19° from a": 6.1, "along b": 10}, "hole_density_of_states_mass_mₑ": 4.4, "effective_density_of_valence_states_at_300_K_per_cm3": 2.3e+20, "valence_top_at": "zone-boundary point k = (1, 0, −0.5)", "distance_to_the_next_valence_band_eV": 0.06}, "ground_state": {"method": "r²SCAN", "program": "dft", "energy_above_hull_meV_per_atom": 17, "magnetic_order": "none"}, "run_times": {"this_property": ["r²SCAN single point with band energies, 5 runs (56 atoms, 16 k-points): from 53 s (bands at 32 k-points) to 12 min (bands at 320 k-points) on 16 vCPUs, summing to 25 min.", "BoltzTraP2, band interpolation and Boltzmann transport (56 atoms, 14 bands, 293 irreducible k-points): 6 s on 4 vCPUs (AMD EPYC).", "Together these used 6.8 vCPU-hours."]}}